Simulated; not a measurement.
{"formula": "SrPt2Si2", "space_group": "P4/nmm", "property": "electric field gradients and quadrupole couplings", "method": {"name": "r²SCAN", "program": "dft", "known_error": "These runs use's own PAW data, which differ from the ground state's."}, "notes": ["The gradients are for atoms at rest. Vzz is the tensor's principal value of largest size. A coupling is the size of eQVzz/h, for the isotope's tabulated quadrupole moment Q (Stone, IAEA, INDC(NDS)-0833, 2021). A site's number counts its element's sites in the structure's order.", "Spin–orbit coupling is left out, which can move the gradients at and beside Pt. In our tests it moved some heavy elements' by next to nothing, and Bi's in Bi₂Se₃ by over half."], "caution": "Some of these results are doubtful; see the notes after them.", "structure": {"origin_choice": 2, "cell": {"a": 4.297, "c": 9.926}, "sites": [["Sr", "2c", 0.25, 0.25, 0.2548], ["Pt", "2a", 0.75, 0.25, 0], ["Pt", "2c", 0.25, 0.25, 0.622], ["Si", "2b", 0.75, 0.25, 0.5], ["Si", "2c", 0.25, 0.25, 0.8736]], "relaxed_in": "r²SCAN", "starting_structure": "a calculated one from the Open Quantum Materials Database"}, "values": {"sites": {"Sr": {"Vzz_1e21_V_per_m2": 2.0, "asymmetry": 0.0, "isotope": "87Sr", "quadrupole_coupling_size_MHz": 14.8, "highest_NQR_line_MHz": 2.46}, "Pt1": {"Vzz_1e21_V_per_m2": 7.59, "asymmetry": 0.0, "Vzz_axis": "along c"}, "Pt2": {"Vzz_1e21_V_per_m2": -1.5, "asymmetry": 0.0, "Vzz_axis": "along c (towards a neighbouring Si)"}, "Si1": {"Vzz_1e21_V_per_m2": -3.2, "asymmetry": 0.0}, "Si2": {"Vzz_1e21_V_per_m2": -0.68, "asymmetry": 0.0}}}, "ground_state": {"method": "r²SCAN", "program": "dft", "energy_above_hull_meV_per_atom": 29, "magnetic_order": "none"}, "notes_on_the_results": {"notes": ["By Löwdin's projections in the DFT code, Pt1's d orbitals hold 9.00 electrons, and dxy + dx²−y² − (dxz + dyz)/2 − dz² is −0.06, with z along the axis of Vzz; Pt2's d orbitals hold 8.94 electrons, and dxy + dx²−y² − (dxz + dyz)/2 − dz² is −0.08, with z along the axis of Vzz. These counts move charge from anions to cations, so they compare only between sites with like neighbours, and to about 0.03 electron. A positive imbalance makes Vzz more positive, but uneven p orbitals, which aren't counted, often outweigh it.", "The gradient at Pt1 and Pt2 is what is left of large parts that cancel.", "At Sr, Si1 and Si2, a coarser mesh of k-points may change the gradient by up to a quarter, or by 0.04 × 10²¹ V/m² where it is small.", "We haven't compared a gradient at Pt1 and Pt2 with measurement, so the known error doesn't cover it.", "The remaining notes are on the crystal's structure and ground state.", "The crystal lies 29 meV per atom above another structure of this formula, one from our own calculations in space group C2/c."]}, "run_times": {"this_property": ["r²SCAN single point with electric field gradients (10 atoms, 2,250 k-points): 76 s on 4 vCPUs (Intel Xeon).", "r²SCAN single point with electric field gradients on a coarser k-mesh as a check (10 atoms, 1,024 k-points): 47 s on 4 vCPUs (Intel Xeon).", "r²SCAN single point (10 atoms, 486 k-points): 18 s on 4 vCPUs (AMD EPYC).", "Together these used 9.4 vCPU-minutes."]}}